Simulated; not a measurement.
{"series": "H beside an impurity on one Si site of Si₀.₇₅Ge₀.₂₅ (at Si103) in a stack of SiO₂ on strained Si₀.₇₅Ge₀.₂₅(110), by the impurity", "what_changes": "the impurity", "about": "These values are gathered from the members' own records, and the series may have further members that aren't given here. A pair of members is compared in the methods that have both. The methods disagree on it if two put it in opposite orders, each by more than any stated margin, and it's otherwise too close to tell if one is within that margin. Signs are counted likewise. A percentage is null where the mean size is within the margin. Agreement between methods doesn't show that they're right.", "quantities": [{"quantity": "the binding energy against the free atoms or radicals, in eV, with the Fermi level at mid-gap in Si₀.₇₅Ge₀.₂₅", "methods_and_checks": ["Plane-wave PAW DFT, with waves that fade out about a cutoff of 510 eV and end at 561, the one k-point (¼, ¼, ¼) and 0.01 eV of Gaussian smearing. The meta-GGA r²SCAN and the screened hybrid HSE06 each relaxed all the atoms, at a fixed lattice. The learned potential PET-MAD proposed the forms. Each defect is in its lowest held charge, and a group such as OH is whole unless a note says otherwise. A layer's band edges are calculated apart, in the same functional on a k-mesh, and lined up by the potential at its inner atoms. They are the bulk material's, and lack a thin layer's confinement, though a monolayer's are those of the lone sheet. A crystal's have r²SCAN's shift from spin–orbit coupling, which nothing else has, and a glass's lie in the tails of its bands. Against 10 measured activation energies of H₂'s reaction with dangling bonds and of the H's loss, with zero-point terms, HSE06 was 0.35 eV off on average (16% of their size). That missed our marks, but beat predicting no change between like cases. The others' mean misses were: HISS 0.36 eV (17%), r²SCAN 0.39 eV (18%). At the Si and Ge of a channel, its barriers counted from H₂ in the gas were on average 0.33 eV too low (21%), and its energies to free an H atom 0.48 eV too high (18%). Some of the measured barriers count from H₂ dissolved in the oxide, which could move that first error by 0.1 eV (6%) either way. Those are all in Si, SiGe, SiC or SiO₂, and no other material's, passivant's or step's energy was checked. r²SCAN's anharmonic X–H stretches were on average 2.6% from 12 measured ones, some of them on free surfaces. That failed our check, as it did no better between like cases than predicting no change. Against 10 measured levels of dangling bonds at Si and SiC under SiO₂, HSE06 was 0.58 eV off on average (28% of the gap). That failed our check, as it did no better between like cases than predicting no change. On Si its +1/0 levels were on average 0.31 eV too low (28%), and its 0/−1 levels 0.13 eV too high (12%). On SiC those of a C adatom over a second-layer C, which may not be the measured centre, were 2.01 eV too high (62%). Against 46 measured levels of main-group defects in bulk crystals, placed in the middle of such stacks' channels, HSE06 gave a value for 43, and was 0.13 eV off on average (7% of the gap). That missed our marks, but beat predicting no change between like cases. Against 24 measured levels of transition metals placed likewise, HSE06 was 0.18 eV off on average (13% of the gap). That passed our check. Against 9 measured levels in insulators, which are less surely assigned, HSE06 gave a value for 7, and was 0.54 eV off on average (8% of the insulator's calculated gap), mostly too low. That missed our marks, but beat predicting no change between like cases. Against 36 measured valence offsets at insulators, HSE06 was 0.73 eV off on average (36% of their size), mostly too low. That missed our marks, but beat predicting no change between like cases. HSE06's isotropic hyperfine couplings were a median of 22% from 9 measured ones. That missed our marks, but beat predicting no change between like cases."], "members": [{"member": "N", "note": "In HSE06's charge 0 the passivant isn't bonded to N232, as it is in the rest. A level between the two sorts moves the passivant, which may have a barrier. With the passivant: In HSE06 these atoms have left their sites in the clean stack, by up to 2.4 Å: in charge 0 and −2, N232. The energies and levels of such a charge include that rearrangement.", "HSE06": 2.71, "HISS": 2.74, "r²SCAN": 2.72}, {"member": "P", "note": "At mid-gap HSE06 has the charge +1 when bare, and 0 with the passivant. With the passivant: In HSE06's charge +1 the defect's rebonding has left Si111 short of a bond, about 4 Å away and 1.0 Å into the Si₀.₇₅Ge₀.₂₅ from interface 1, strained Si₀.₇₅Ge₀.₂₅(110) under SiO₂. In charge +1 an unpaired electron is centred there. A carrier on such an atom counts as staying at the defect, but the place given and the model of the images don't follow it there. ", "HSE06": 1.75, "HISS": 1.74, "r²SCAN": 1.81}], "agreement": {"margin": 0.05, "all methods": {"on_each_member's_sign": {"agree": 2, "disagree": 0}, "on_each_pair's_order": {"agree": 1, "disagree": 0}}, "HISS against HSE06": {"on_each_member's_sign": {"agree": 2, "disagree": 0}, "on_each_pair's_order": {"agree": 1, "disagree": 0}, "mean_difference": 0.01, "mean_absolute_difference_as_percent_of_the_mean_size": 0.9, "mean_absolute_difference_in_changes_between_members_as_percent_of_their_mean_size": 4.2}, "r²SCAN against HSE06": {"on_each_member's_sign": {"agree": 2, "disagree": 0}, "on_each_pair's_order": {"agree": 1, "disagree": 0}, "mean_difference": 0.035, "mean_absolute_difference_as_percent_of_the_mean_size": 1.6, "mean_absolute_difference_in_changes_between_members_as_percent_of_their_mean_size": 5.2}}}, {"quantity": "the energy that passivation takes up, in eV, with atoms exchanged with their elements and the Fermi level at mid-gap in Si₀.₇₅Ge₀.₂₅", "methods_and_checks": ["Plane-wave PAW DFT, with waves that fade out about a cutoff of 510 eV and end at 561, the one k-point (¼, ¼, ¼) and 0.01 eV of Gaussian smearing. The meta-GGA r²SCAN and the screened hybrid HSE06 each relaxed all the atoms, at a fixed lattice. The learned potential PET-MAD proposed the forms. Each defect is in its lowest held charge, and a group such as OH is whole unless a note says otherwise. A layer's band edges are calculated apart, in the same functional on a k-mesh, and lined up by the potential at its inner atoms. They are the bulk material's, and lack a thin layer's confinement, though a monolayer's are those of the lone sheet. A crystal's have r²SCAN's shift from spin–orbit coupling, which nothing else has, and a glass's lie in the tails of its bands. Against 10 measured activation energies of H₂'s reaction with dangling bonds and of the H's loss, with zero-point terms, HSE06 was 0.35 eV off on average (16% of their size). That missed our marks, but beat predicting no change between like cases. The others' mean misses were: HISS 0.36 eV (17%), r²SCAN 0.39 eV (18%). At the Si and Ge of a channel, its barriers counted from H₂ in the gas were on average 0.33 eV too low (21%), and its energies to free an H atom 0.48 eV too high (18%). Some of the measured barriers count from H₂ dissolved in the oxide, which could move that first error by 0.1 eV (6%) either way. Those are all in Si, SiGe, SiC or SiO₂, and no other material's, passivant's or step's energy was checked. r²SCAN's anharmonic X–H stretches were on average 2.6% from 12 measured ones, some of them on free surfaces. That failed our check, as it did no better between like cases than predicting no change. Against 10 measured levels of dangling bonds at Si and SiC under SiO₂, HSE06 was 0.58 eV off on average (28% of the gap). That failed our check, as it did no better between like cases than predicting no change. On Si its +1/0 levels were on average 0.31 eV too low (28%), and its 0/−1 levels 0.13 eV too high (12%). On SiC those of a C adatom over a second-layer C, which may not be the measured centre, were 2.01 eV too high (62%). Against 46 measured levels of main-group defects in bulk crystals, placed in the middle of such stacks' channels, HSE06 gave a value for 43, and was 0.13 eV off on average (7% of the gap). That missed our marks, but beat predicting no change between like cases. Against 24 measured levels of transition metals placed likewise, HSE06 was 0.18 eV off on average (13% of the gap). That passed our check. Against 9 measured levels in insulators, which are less surely assigned, HSE06 gave a value for 7, and was 0.54 eV off on average (8% of the insulator's calculated gap), mostly too low. That missed our marks, but beat predicting no change between like cases. Against 36 measured valence offsets at insulators, HSE06 was 0.73 eV off on average (36% of their size), mostly too low. That missed our marks, but beat predicting no change between like cases. HSE06's isotropic hyperfine couplings were a median of 22% from 9 measured ones. That missed our marks, but beat predicting no change between like cases."], "members": [{"member": "N", "note": "In HSE06's charge 0 the passivant isn't bonded to N232, as it is in the rest. A level between the two sorts moves the passivant, which may have a barrier. With the passivant: In HSE06 these atoms have left their sites in the clean stack, by up to 2.4 Å: in charge 0 and −2, N232. The energies and levels of such a charge include that rearrangement.", "HSE06": -0.44, "HISS": -0.48, "r²SCAN": -0.38}, {"member": "P", "note": "At mid-gap HSE06 has the charge +1 when bare, and 0 with the passivant. With the passivant: In HSE06's charge +1 the defect's rebonding has left Si111 short of a bond, about 4 Å away and 1.0 Å into the Si₀.₇₅Ge₀.₂₅ from interface 1, strained Si₀.₇₅Ge₀.₂₅(110) under SiO₂. In charge +1 an unpaired electron is centred there. A carrier on such an atom counts as staying at the defect, but the place given and the model of the images don't follow it there. ", "HSE06": 0.52, "HISS": 0.52, "r²SCAN": 0.53}], "agreement": {"margin": 0.05, "all methods": {"on_each_member's_sign": {"agree": 2, "disagree": 0}, "on_each_pair's_order": {"agree": 1, "disagree": 0}}, "HISS against HSE06": {"on_each_member's_sign": {"agree": 2, "disagree": 0}, "on_each_pair's_order": {"agree": 1, "disagree": 0}, "mean_difference": -0.02, "mean_absolute_difference_as_percent_of_the_mean_size": 4.2, "mean_absolute_difference_in_changes_between_members_as_percent_of_their_mean_size": 4.2}, "r²SCAN against HSE06": {"on_each_member's_sign": {"agree": 2, "disagree": 0}, "on_each_pair's_order": {"agree": 1, "disagree": 0}, "mean_difference": 0.035, "mean_absolute_difference_as_percent_of_the_mean_size": 7.3, "mean_absolute_difference_in_changes_between_members_as_percent_of_their_mean_size": 5.2}}}, {"quantity": "the level +1/0 with the passivant, in eV over the valence edge of Si₀.₇₅Ge₀.₂₅", "methods_and_checks": ["Plane-wave PAW DFT, with waves that fade out about a cutoff of 510 eV and end at 561, the one k-point (¼, ¼, ¼) and 0.01 eV of Gaussian smearing. The meta-GGA r²SCAN and the screened hybrid HSE06 each relaxed all the atoms, at a fixed lattice. The learned potential PET-MAD proposed the forms. Each defect is in its lowest held charge, and a group such as OH is whole unless a note says otherwise. A layer's band edges are calculated apart, in the same functional on a k-mesh, and lined up by the potential at its inner atoms. They are the bulk material's, and lack a thin layer's confinement, though a monolayer's are those of the lone sheet. A crystal's have r²SCAN's shift from spin–orbit coupling, which nothing else has, and a glass's lie in the tails of its bands. Against 10 measured activation energies of H₂'s reaction with dangling bonds and of the H's loss, with zero-point terms, HSE06 was 0.35 eV off on average (16% of their size). That missed our marks, but beat predicting no change between like cases. The others' mean misses were: HISS 0.36 eV (17%), r²SCAN 0.39 eV (18%). At the Si and Ge of a channel, its barriers counted from H₂ in the gas were on average 0.33 eV too low (21%), and its energies to free an H atom 0.48 eV too high (18%). Some of the measured barriers count from H₂ dissolved in the oxide, which could move that first error by 0.1 eV (6%) either way. Those are all in Si, SiGe, SiC or SiO₂, and no other material's, passivant's or step's energy was checked. r²SCAN's anharmonic X–H stretches were on average 2.6% from 12 measured ones, some of them on free surfaces. That failed our check, as it did no better between like cases than predicting no change. Against 10 measured levels of dangling bonds at Si and SiC under SiO₂, HSE06 was 0.58 eV off on average (28% of the gap). That failed our check, as it did no better between like cases than predicting no change. On Si its +1/0 levels were on average 0.31 eV too low (28%), and its 0/−1 levels 0.13 eV too high (12%). On SiC those of a C adatom over a second-layer C, which may not be the measured centre, were 2.01 eV too high (62%). Against 46 measured levels of main-group defects in bulk crystals, placed in the middle of such stacks' channels, HSE06 gave a value for 43, and was 0.13 eV off on average (7% of the gap). That missed our marks, but beat predicting no change between like cases. Against 24 measured levels of transition metals placed likewise, HSE06 was 0.18 eV off on average (13% of the gap). That passed our check. Against 9 measured levels in insulators, which are less surely assigned, HSE06 gave a value for 7, and was 0.54 eV off on average (8% of the insulator's calculated gap), mostly too low. That missed our marks, but beat predicting no change between like cases. Against 36 measured valence offsets at insulators, HSE06 was 0.73 eV off on average (36% of their size), mostly too low. That missed our marks, but beat predicting no change between like cases. HSE06's isotropic hyperfine couplings were a median of 22% from 9 measured ones. That missed our marks, but beat predicting no change between like cases."], "members": [{"member": "N", "note": "In HSE06's charge 0 the passivant isn't bonded to N232, as it is in the rest. A level between the two sorts moves the passivant, which may have a barrier. With the passivant: In HSE06 these atoms have left their sites in the clean stack, by up to 2.4 Å: in charge 0 and −2, N232. The energies and levels of such a charge include that rearrangement.", "HSE06": -0.22, "HISS": -0.06, "TASK": -0.62, "r²SCAN": -0.43}, {"member": "P", "note": "In HSE06 these two charges are never the lowest together. With the passivant: In HSE06's charge +1 the defect's rebonding has left Si111 short of a bond, about 4 Å away and 1.0 Å into the Si₀.₇₅Ge₀.₂₅ from interface 1, strained Si₀.₇₅Ge₀.₂₅(110) under SiO₂. In charge +1 an unpaired electron is centred there. A carrier on such an atom counts as staying at the defect, but the place given and the model of the images don't follow it there. ", "HSE06": -0.55, "HISS": -0.48, "TASK": -0.6, "r²SCAN": -0.59}], "agreement": {"margin": 0.05, "HISS against HSE06": {"on_each_member's_sign": {"agree": 2, "disagree": 0}, "on_each_pair's_order": {"agree": 1, "disagree": 0}, "mean_difference": 0.115, "mean_absolute_difference_as_percent_of_the_mean_size": 29.9, "mean_absolute_difference_in_changes_between_members_as_percent_of_their_mean_size": 27.3}, "TASK against HSE06": {"on_each_member's_sign": {"agree": 2, "disagree": 0}, "on_each_pair's_order": {"agree": 0, "disagree": 0, "too_close_to_tell": 1}, "mean_difference": -0.225, "mean_absolute_difference_as_percent_of_the_mean_size": 58.4, "mean_absolute_difference_in_changes_between_members_as_percent_of_their_mean_size": 106.1}, "r²SCAN against HSE06": {"on_each_member's_sign": {"agree": 2, "disagree": 0}, "on_each_pair's_order": {"agree": 1, "disagree": 0}, "mean_difference": -0.125, "mean_absolute_difference_as_percent_of_the_mean_size": 32.5, "mean_absolute_difference_in_changes_between_members_as_percent_of_their_mean_size": 51.5}}}]}